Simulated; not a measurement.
{"material": "amorphous Hf₅₃Al₃₆Sr₁₁ oxide", "family": "amorphous high-κ oxides", "design": {"base": "Hf", "second": "Al", "second_percent": 36, "third": "Sr", "third_percent": 11, "fourth": null, "fourth_percent": 0, "nitrogen": 0}, "nominal_atomic_percent": {"Al": 13.28, "Hf": 19.56, "O": 63.1, "Sr": 4.06}, "method": "One cell of this glass, which learned potentials quenched from the melt and DFT then relaxed. One cell's values scatter about the glass's. Springs kept the hot anions from pairing. So fast a quench leaves more disorder than a real glass has, and the composition may really crystallise or unmix. VASP then calculated the cells in r²SCAN+rVV10 at one k-point, without spin. A cell counts as relaxed if no force is over 0.15 eV/Å. A learned potential proposes how the ions follow a strain or a field, and directions in which it slides are pinned. That can leave one cell's modulus a fifth too high. The moduli are Voigt's averages, an upper bound. Neighbours are counted within 1.32 times the cation's usual distance to its three nearest anions, and their means are over the cations. The mean bond length averages each kind of bond's median. The formation energy is from the elements' crystals and molecules, whose runs had their own cutoff and k-meshes, with no correction. The electrons' responses are plain r²SCAN's. The spectrum is of independent electrons on a finer mesh, with the empty bands raised by HSE06's shift. Tauc's line is fitted where α is 30,000 to 200,000 per cm, and no gap is given where it ends well below the cells' lowest transitions. The index is at 633 nm, from ε∞ in a finite field, with that spectrum's dispersion.", "check_against_measurements": {"summary": "Against measurements on dense films and bulk glasses of oxides and oxynitrides, this method's mean error, and its root-mean-square error in a change, were: density 1% low and 5% (45 cases); Young's modulus 18% low and 21% (29 cases); index 1% high and 3% (34 cases); dielectric constant κ 3% low and 37% (76 cases); Tauc gap 13% low and 23% (31 cases, and 1 with no value). Over amorphous materials of all sorts, they were 1% high and 2% for 50 bond lengths, and 1% high and 13% for 53 coordination numbers. No formation energy or thermal conductivity was compared.", "properties": {"density": {"bar": "met", "least_change_taken_as_resolved": "12%"}, "Young's modulus": {"bar": "missed, with an error in a change of 21% (23% among films), against a bar of 11% and 64% for predicting no change", "least_change_taken_as_resolved": "26%"}, "refractive index": {"bar": "missed, with an error in a change of 4.1% among films, against a bar of 3.5% and 19% for predicting no change", "least_change_taken_as_resolved": "7%"}, "dielectric constant κ": {"bar": "missed, with an error in a change of 37% (45% among films), against a bar of 15% and 90% for predicting no change", "least_change_taken_as_resolved": "57%"}, "Tauc gap": {"bar": "missed, with an error in a change of 23%, against a bar of 9% and 39% for predicting no change", "least_change_taken_as_resolved": "26%"}, "mean bond length": {"bar": "missed, with an error in a change of 2.7% among films, against a bar of 2% and 22% for predicting no change", "least_change_taken_as_resolved": "4%"}, "mean coordination number": {"bar": "missed, with an error in a change of 13% (15% among films), against a bar of 10% and 69% for predicting no change", "least_change_taken_as_resolved": "17%"}}}, "atoms_in_the_cell": {"Al": 12, "Hf": 20, "O": 62, "Sr": 4}, "density_g_per_cm3": 7.15, "youngs_modulus_gpa": 133.159, "mean_coordination": 5.889, "mean_bond_length_angstrom": 2.121, "formation_energy_ev_per_atom": -3.555, "static_dielectric_constant": 13.771, "refractive_index": 1.933, "tauc_gap_ev": 5.604, "bulk_modulus_gpa": 113.536, "shear_modulus_gpa": 51.037, "electronic_dielectric_constant": 3.646, "hse06_gap_between_levels_at_gamma_ev": 5.241, "failures": [], "structure_from_the_learned_potential": {"cubic_cell_side_angstrom": 10.702, "positions_angstrom": {"Al": [[0.219, 1.848, 9.738], [4.622, 7.97, 3.816], [1.198, 10.25, 8.308], [9.489, 2.299, 2.029], [0.252, 3.851, 4.099], [7.798, 7.359, 9.426], [0.268, 0.865, 4.491], [2.699, 3.074, 4.947], [2.089, 6.284, 4.588], [6.565, 0.994, 9.778], [5.848, 7.105, 1.119], [0.346, 7.396, 9.314]], "Hf": [[0.065, 7.867, 5.968], [0.998, 4.502, 7.557], [8.584, 4.752, 5.846], [2.947, 7.446, 7.183], [5.605, 2.061, 5.331], [7.712, 4.945, 2.851], [5.658, 9.605, 7.643], [1.736, 7.619, 1.716], [3.075, 0.284, 2.691], [7.454, 7.603, 5.932], [3.418, 5.943, 10.159], [3.625, 9.454, 10.438], [2.017, 3.63, 1.26], [6.288, 10.165, 2.158], [3.188, 10.315, 5.616], [8.185, 10.69, 4.649], [5.25, 5.121, 5.558], [9.338, 7.734, 3.048], [8.99, 1.619, 7.418], [6.512, 4.386, 8.533]], "O": [[4.036, 8.409, 8.699], [1.577, 10.51, 4.028], [8.145, 3.496, 7.398], [7.674, 0.576, 8.488], [6.912, 9.568, 5.824], [0.186, 3.42, 2.228], [7.047, 8.123, 7.954], [2.409, 9.511, 1.49], [2.467, 3.393, 6.714], [4.145, 7.459, 0.607], [6.824, 5.698, 6.763], [5.157, 10.656, 9.352], [0.879, 8.486, 7.93], [9.594, 1.063, 3.334], [3.733, 4.203, 0.347], [3.608, 1.403, 4.642], [2.268, 10.633, 9.644], [8.044, 3.296, 1.729], [10.443, 0.385, 8.8], [6.093, 5.486, 1.783], [0.434, 7.092, 3.994], [1.881, 4.607, 4.044], [1.222, 6.254, 6.312], [6.104, 2.695, 9.681], [8.144, 9.463, 2.792], [9.896, 0.505, 5.879], [9.237, 6.676, 6.624], [2.634, 5.782, 8.339], [5.753, 7.042, 4.834], [8.199, 6.424, 4.326], [3.061, 7.202, 3.339], [7.129, 0.484, 0.656], [3.55, 6.17, 5.726], [9.224, 4.044, 4.003], [1.591, 2.825, 10.206], [9.905, 1.673, 0.434], [4.374, 8.765, 6.331], [3.057, 2.181, 2.11], [2.004, 8.557, 5.694], [9.208, 8.771, 4.999], [10.437, 2.891, 8.384], [4.565, 0.004, 1.216], [9.445, 7.965, 9.633], [4.377, 3.645, 4.478], [2.055, 0.347, 7.038], [6.914, 8.028, 0.093], [6.441, 0.856, 3.616], [4.914, 0.617, 6.65], [8.92, 6.196, 1.847], [4.266, 9.734, 3.815], [7.816, 5.59, 9.455], [10.512, 4.182, 5.987], [5.37, 3.46, 6.902], [1.713, 5.666, 1.069], [5.774, 8.209, 2.489], [0.182, 5.694, 9.001], [10.62, 8.393, 1.687], [7.564, 1.539, 5.821], [5.132, 5.586, 9.231], [1.812, 7.764, 10.305], [6.813, 4.107, 4.61], [1.078, 2.358, 4.572]], "Sr": [[5.482, 3.008, 1.414], [3.593, 2.022, 8.44], [9.255, 9.965, 0.257], [9.612, 4.699, 10.7]]}}, "structure_relaxed_by_dft": {"cubic_cell_side_angstrom": 10.674, "positions_angstrom": {"Al": [[0.232, 1.826, 9.708], [4.619, 7.952, 3.834], [1.179, 10.222, 8.276], [9.454, 2.289, 2.023], [0.244, 3.836, 4.078], [7.78, 7.339, 9.409], [0.273, 0.851, 4.484], [2.696, 3.063, 4.909], [2.088, 6.261, 4.569], [6.537, 0.985, 9.76], [5.826, 7.09, 1.12], [0.35, 7.378, 9.292]], "Hf": [[0.068, 7.844, 5.949], [1.004, 4.484, 7.534], [8.565, 4.722, 5.835], [2.948, 7.433, 7.159], [5.606, 2.061, 5.301], [7.682, 4.928, 2.849], [5.657, 9.596, 7.629], [1.718, 7.611, 1.744], [3.063, 0.295, 2.689], [7.439, 7.574, 5.93], [3.401, 5.946, 10.13], [3.592, 9.445, 10.41], [2.018, 3.645, 1.267], [6.257, 10.133, 2.166], [3.191, 10.282, 5.603], [8.165, 10.659, 4.635], [5.232, 5.096, 5.555], [9.307, 7.711, 3.039], [8.964, 1.59, 7.406], [6.501, 4.376, 8.514]], "O": [[4.002, 8.408, 8.672], [1.574, 10.465, 4.021], [8.138, 3.477, 7.409], [7.612, 0.537, 8.449], [6.904, 9.545, 5.819], [0.177, 3.416, 2.207], [7.027, 8.096, 7.942], [2.387, 9.497, 1.49], [2.475, 3.39, 6.68], [4.135, 7.465, 0.601], [6.815, 5.674, 6.757], [5.119, 10.64, 9.339], [0.882, 8.458, 7.9], [9.579, 1.047, 3.318], [3.728, 4.192, 0.327], [3.599, 1.401, 4.621], [2.217, 10.632, 9.631], [8.012, 3.286, 1.715], [10.383, 0.372, 8.763], [6.054, 5.471, 1.788], [0.452, 7.082, 3.955], [1.879, 4.591, 4.003], [1.223, 6.232, 6.277], [6.083, 2.686, 9.657], [8.108, 9.436, 2.792], [9.877, 0.487, 5.869], [9.225, 6.652, 6.612], [2.62, 5.76, 8.308], [5.762, 7.01, 4.822], [8.198, 6.384, 4.323], [3.067, 7.19, 3.338], [7.103, 0.485, 0.666], [3.544, 6.152, 5.698], [9.184, 3.993, 3.987], [1.574, 2.843, 10.182], [9.871, 1.667, 0.422], [4.388, 8.727, 6.298], [3.051, 2.195, 2.119], [2.013, 8.531, 5.671], [9.183, 8.743, 4.98], [10.433, 2.862, 8.338], [4.542, 0.017, 1.218], [9.422, 7.949, 9.606], [4.372, 3.636, 4.445], [2.047, 0.349, 7.017], [6.9, 8.013, 0.103], [6.418, 0.864, 3.619], [4.907, 0.617, 6.629], [8.889, 6.173, 1.839], [4.268, 9.717, 3.805], [7.801, 5.573, 9.445], [10.494, 4.172, 5.952], [5.36, 3.455, 6.895], [1.717, 5.67, 1.07], [5.755, 8.181, 2.494], [0.185, 5.677, 8.972], [10.57, 8.387, 1.678], [7.56, 1.546, 5.81], [5.11, 5.593, 9.18], [1.804, 7.753, 10.285], [6.792, 4.078, 4.609], [1.077, 2.347, 4.548]], "Sr": [[5.46, 2.995, 1.419], [3.602, 2.049, 8.429], [9.215, 9.937, 0.264], [9.599, 4.673, 0.0]]}}, "run_times": ["melt and quench on the learned potential PET-MAD-S 1.6 (with VASP's single points, to correct its pressure), 6 runs (97 to 103 atoms): 6,100 to 6,640 s each on 4 vCPUs (AMD EPYC).", "r²SCAN+rVV10 relaxation in VASP, 6 runs (97 to 103 atoms): 295 to 788 s each on 16 vCPUs (AMD EPYC, Intel Xeon).", "r²SCAN response to a field in VASP, 4 runs (98 to 103 atoms): 686 to 1,016 s each on 16 vCPUs (AMD EPYC, Intel Xeon).", "r²SCAN+rVV10 force constants in VASP, 4 runs (98 to 103 atoms): 465 to 1,024 s each on 16 vCPUs (AMD EPYC, Intel Xeon).", "r²SCAN+rVV10 elastic constants in VASP, 6 runs (97 to 103 atoms): 842 to 1,842 s each on 16 vCPUs (AMD EPYC, Intel Xeon).", "HSE06 levels in VASP, 4 runs (98 to 103 atoms): 140 to 196 s each on 16 vCPUs (AMD EPYC, Intel Xeon).", "r²SCAN optical spectrum in VASP, 4 runs (98 to 103 atoms): 536 to 745 s each on 16 vCPUs (Intel Xeon)."]}